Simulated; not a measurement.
{"formula": "CsLa2AgS4", "space_group": "Cmcm", "property": "refractive index and optical absorption", "method": {"name": "r²SCAN+rVV10 by independent particles, moved to HSE06's gap, without excitons, local fields, phonons or spin–orbit coupling", "program": "dft", "known_error": "In our tests on 54 crystals with direct gaps over 1.2 eV, it missed the refractive index measured below the gap by 3% on average, while Abbe numbers were about a quarter too high, and absorption near the edge was often only half the measured."}, "notes": ["r²SCAN+rVV10 misplaces the f levels of La, so the transitions from or to them are unreliable.", "The onsets share the error of HSE06's gap. In our tests on 80 compounds of Cu or Ag, HSE06 missed the measured gap by 0.35 eV on average, and was usually too narrow.", "Coordinates of k are in the reciprocal axes of the conventional cell.", "The remaining notes are on the crystal's structure and ground state.", "r²SCAN+rVV10 puts Cu's and Ag's filled d levels too high, so such a compound's gap is typically 0.6 to 1.1 eV too narrow, and can close."], "values": {"refractive_index_at_long_wavelengths": 2.33, "electronic_permittivity": 5.42, "refractive_index_at_589_nm": 2.47, "refractive_index_at_589_nm_by_polarisation": {"along a": 2.49, "along b": 2.41, "along c": 2.5}, "birefringence_at_long_wavelengths": 0.071, "birefringence_at_589_nm": 0.093, "abbe_number": null, "onset_of_direct_absorption_at_1_per_μm_eV": 3.39, "onset_above_band_gap_eV": 1.03, "onset_of_direct_absorption_at_10_per_μm_eV": 3.63, "direct_absorption_at_589_nm_per_μm": 0, "efficiency_of_an_ideal_solar_cell_0.5_μm_thick_by_direct_absorption_percent": 6.3}, "structure": {"cell": {"a": 4.27, "b": 14.439, "c": 14.581}, "sites": [["Cs", "4c", 0, 0.1108, 0.25], ["Ag", "4c", 0, 0.8351, 0.25], ["La", "8f", 0, 0.3674, 0.0621], ["S", "4a", 0, 0, 0], ["S", "4c", 0, 0.4293, 0.25], ["S", "8f", 0, 0.2589, 0.6032]], "relaxed_in": "r²SCAN+rVV10", "starting_structure": "a calculated one from the Alexandria database"}, "ground_state": {"method": "r²SCAN+rVV10", "program": "dft", "energy_above_hull_meV_per_atom": 0, "magnetic_order": "none"}, "notes_on_the_results": {"notes": ["Every transition is moved up by 0.57 eV, which makes the least direct gap 2.38 eV, as in HSE06. That is also its band gap, to within 0.02 eV.", "The transition across r²SCAN+rVV10's least direct gap, at the zone-boundary point k = (0, 1, 0), is forbidden or nearly so: its Kane energy 2|p|²/m is under 0.01 eV. The first transition at that point whose mean Kane energy is 1 eV or more lies 1.28 eV higher.", "Direct absorption that is under 1 per μm, but can still matter in a thick piece, begins at the least direct gap of 2.38 eV.", "Some polarisation reaches 1 per μm at 3.37 eV, and at 3.56 eV all of them do, a spread of 0.19 eV. By axis, it is first reached at 3.56 eV along a, 3.37 eV along b and 3.41 eV along c.", "Up to 9 eV, the mean ε₂, smoothed by 0.1 eV, has peaks of 6.9 at 4.6 eV and 6.2 at 6.8 eV.", "The mean index rises by 0.1275 from 656 to 486 nm, for an Abbe number of 11.5, which doesn't count, since the crystal absorbs at or near those wavelengths.", "Sunlight (AM1.5G) offers 8.0 mA/cm² above the band gap of 2.36 eV, of which a film 500 nm thick on a mirror, with no reflection at its front, absorbs 3.3. With only the radiative loss of a perfect absorber with that gap, a film's efficiency would be 6.3%."]}, "run_times": {"this_property": ["HSE06 single point with band energies (16 atoms, 24 k-points, bands at 3 k-points): 31 s on 16 vCPUs (AMD EPYC).", "r²SCAN+rVV10 single point with independent-particle optics (16 atoms, 48 k-points, 24-point k-mesh for the optics, 202 bands, k·p interpolation between the k-points): 1.8 min on 4 vCPUs (AMD EPYC).", "r²SCAN+rVV10 single point with independent-particle optics (16 atoms, 48 k-points, 1 k-point for the optics, 78 empty bands): 46 s on 4 vCPUs (AMD EPYC).", "Together these used 18 vCPU-minutes."]}}